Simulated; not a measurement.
{"formula": "Ag3InF7", "space_group": "Cm", "property": "relaxed structure and formation energy", "method": {"name": "r²SCAN", "program": "dft", "known_error": "On oxides and halides in our tests, it missed measured formation enthalpies by 0.07 eV per atom and volumes by 1% on average. Its competing phases and elements may have used one too. Put on one zero, their energies agreed within 0.13 meV per atom in nine of ten, but about one magnetic run in fifty ended in another state."}, "notes": ["A learned potential took the relaxation's first steps, and DFT finished it. No distortion of lower symmetry was looked for, except any that an order of spins or orbitals brings, so the crystal may be unstable against one.", "The hull is built from a list of measured and predicted phases of these elements, in the same method. Most of those were relaxed by a learned potential and then loosely by DFT, which in a few left the potential's cell as it was.", "In our tests the cohesive energies of 22 transition metals missed by 0.4 eV per atom on average, and a compound carries its elements' errors in proportion.", "The states at the Fermi level are averaged over about 0.1 eV.", "A label such as Ag1 counts that element's sites, in the structure's order.", "The formation energy is relative to fcc Ag, tetragonal In and F₂ molecules.", "Our list of phases has no other structure of this formula, so none was compared.", "Without a U, r²SCAN can turn an insulating oxide or halide with moments into a metal.", "r²SCAN can give a metal moments that are too large, or that the real one lacks, and can choose the wrong order."], "caution": "Some of these results are doubtful; see the notes after them.", "structure": {"cell": {"a": 7.935, "b": 7.602, "c": 6.657, "beta": 128.29}, "sites": [["Ag", "2a", 0, 0, 0], ["Ag", "4b", 0.0247, 0.2443, 0.5228], ["In", "2a", 0.5081, 0, 0.0496], ["F", "2a", 0.1606, 0, 0.7946], ["F", "2a", 0.4151, 0, 0.315], ["F", "2a", 0.8271, 0, 0.1811], ["F", "4b", 0.1203, 0.2656, 0.2679], ["F", "4b", 0.4384, 0.1955, 0.7798]], "relaxed_in": "r²SCAN", "before_relaxation": {"source": "a calculated one from the Alexandria database", "space_group": "Cm", "cell": {"a": 8.078, "b": 7.716, "c": 6.727, "beta": 126.66}, "sites": [["Ag", "2a", 0, 0, 0], ["Ag", "4b", 0.0094, 0.2438, 0.51], ["In", "2a", 0.494, 0, 0.0352], ["F", "2a", 0.1492, 0, 0.7857], ["F", "2a", 0.3962, 0, 0.2911], ["F", "2a", 0.8041, 0, 0.145], ["F", "4b", 0.1132, 0.2685, 0.2603], ["F", "4b", 0.4215, 0.2001, 0.7712]]}}, "values": {"formation_energy_eV_per_atom": -1.786, "energy_above_hull_meV_per_atom": 37, "cohesive_energy_eV_per_atom": 3.35, "band_gap_eV": 0.0, "states_at_fermi_level_per_eV_per_atom": 0.21, "unenhanced_sommerfeld_coefficient_mJ_per_K2_per_mol_of_atoms": 0.5, "density_g_per_cm3": 6.02, "volume_Å3_per_atom": 14.33, "magnetic_order": "ferromagnetic", "kind_of_order_is_decided_in_this_method": false, "net_moment_μB_per_formula_unit": 1.0, "dimensions_of_bonding": 3, "is_polar": true, "nearest_neighbours_Å": {"In–F": 2.1, "Ag–F": 2.23}, "neighbours": {"Ag1": "7 F at 2.32 to 2.62 Å", "Ag2": "7 F at 2.23 to 2.62 Å", "In": "7 F at 2.10 to 2.30 Å", "F1, F3 and F4": "1 In at 2.10 to 2.16 Å and 3 Ag at 2.25 to 2.58 Å", "F2": "3 Ag (2 at 2.23 and 1 at 2.59 Å) and 1 In at 2.30 Å", "F5": "1 In at 2.12 Å and 3 Ag (1 at 2.25 and 2 at 2.62 Å)"}, "shortest_distances_of_other_pairs_Å": {"Ag–In": 3.63, "Ag–Ag": 3.64}, "lowest_mixture_of_other_formulas": [{"formula": "Ag2InF5", "space_group": "Pnma", "share_of_atoms": 0.727, "formation_energy_eV_per_atom": -2.009, "structure_is_from": "Alexandria"}, {"formula": "AgF2", "space_group": "Pbca", "share_of_atoms": 0.273, "formation_energy_eV_per_atom": -1.328, "structure_is_from": "the Materials Project"}], "energy_above_that_mixture_meV_per_atom": 37}, "notes_on_the_results": {"notes": ["Through its 7 F, each Ag shares edges with 6 Ag and 3 In, and corners with 2 Ag and 1 In. Through its 7 F, In shares edges with 9 Ag, and corners with 3 Ag.", "The magnetic order is undecided, since the lowest states are too close to rank with confidence.", "Any gap is under 0.05 eV. Its Fermi level lies about 0.3 eV below a gap of about 1.4 eV, with 1 hole between them for every 11 atoms."]}, "run_times": {"relaxation_and_ground_state": ["The learned potential PET-MAD, first guess at the structure, which DFT may not use (11 atoms): 14 s on 4 vCPUs (AMD EPYC).", "r²SCAN single point, 2 runs (11 atoms): 15 s (175 k-points, light settings) and 19 s (60 k-points, spin-polarised) on 4 vCPUs (AMD EPYC).", "r²SCAN single point, 18 runs (spin-polarised): from 9 s (11 atoms, 175 k-points, light settings) to 2.3 min (44 atoms, 192 k-points) on 16 vCPUs (AMD EPYC), summing to 9.4 min.", "r²SCAN relaxation (11 atoms, 245 k-points, spin-polarised, 8 steps): 47 s on 16 vCPUs (AMD EPYC).", "r²SCAN single point with band energies, 2 runs (11 atoms, 768 k-points, spin-polarised): 37 s (bands at 13 k-points) and 59 s (bands at 383 k-points) on 16 vCPUs (AMD EPYC).", "Together these used 3.2 vCPU-hours."]}}